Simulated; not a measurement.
{"material": "amorphous Ge₄₆Sb₂₂Se₁₇Te₁₅", "family": "selector and phase-change alloys", "design": {"base": "Ge", "second": "Sb", "second_percent": 22, "third": "Te", "third_percent": 15, "fourth": "Se", "fourth_percent": 17}, "nominal_atomic_percent": {"Ge": 46.0, "Sb": 22.0, "Se": 17.0, "Te": 15.0}, "method": "One cell of this glass, which learned potentials quenched from the melt and DFT then relaxed. One cell's values scatter about the glass's. The melts were cooled under a load, which was chosen to bring six trial glasses near their measured densities. So fast a quench leaves more disorder than a real glass has, and the composition may really crystallise or unmix. VASP then calculated the cells in r²SCAN+rVV10 at one k-point, without spin. A cell counts as relaxed if no force is over 0.15 eV/Å. A learned potential proposes how the ions follow a strain or a field, and directions in which it slides are pinned. That can leave one cell's modulus a fifth too high. The moduli are Voigt's averages, an upper bound. Neighbours are counted within 0.4 Å of the sum of their covalent radii but not across four-membered rings, and their means are over the atoms. The mean bond length averages each kind of bond's median. The formation energy is from the elements' crystals and molecules, whose runs had their own cutoff and k-meshes, with no correction. The electrons' responses are plain r²SCAN's. The spectrum is of independent electrons on a finer mesh, with the empty bands raised by HSE06's shift. Tauc's line is fitted where α is 100,000 to 400,000 per cm. The index is at 1550 nm, from that spectrum alone. The index leaves out the defects' absorption, below the Tauc gap or under 0.25 eV in r²SCAN. A nearly gapless cell's index can be a fifth from the others'.", "check_against_measurements": {"summary": "Against measurements on chalcogenide films and glasses, this method's mean error, and its root-mean-square error in a change, were: density 3% low and 4% (32 cases, and 1 with no value); Young's modulus 14% low and 20% (32 cases); index 7% high and 11% (18 cases); dielectric constant κ 4% high and 24% (8 cases, and 2 with no value); Tauc gap 22% low and 29% (27 cases). Over amorphous materials of all sorts, they were 1% high and 2% for 50 bond lengths, and 1% high and 13% for 53 coordination numbers. Between like materials the Tauc gap did no better than predicting no change. There were too few cases to judge dielectric constant κ. No formation energy or thermal conductivity was compared.", "properties": {"density": {"bar": "met", "least_change_taken_as_resolved": "10%"}, "Young's modulus": {"bar": "missed, with an error in a change of 20%, against a bar of 13% and 44% for predicting no change", "least_change_taken_as_resolved": "22%"}, "refractive index": {"bar": "missed, with an error in a change of 11%, against a bar of 3.5% and 22% for predicting no change", "least_change_taken_as_resolved": "13%"}, "mean bond length": {"bar": "missed, with an error in a change of 2.7% among films, against a bar of 2% and 22% for predicting no change", "least_change_taken_as_resolved": "4%"}, "mean coordination number": {"bar": "missed, with an error in a change of 13% (15% among films), against a bar of 10% and 69% for predicting no change", "least_change_taken_as_resolved": "17%"}}, "failed": {"Tauc gap, between like materials": "an error in a change of 29%, against a bar of 9% and 24% for predicting no change"}}, "atoms_in_the_cell": {"Ge": 46, "Sb": 22, "Se": 17, "Te": 15}, "density_g_per_cm3": 5.41, "youngs_modulus_gpa": 41.836, "mean_coordination": 3.28, "mean_bond_length_angstrom": 2.618, "formation_energy_ev_per_atom": 0.035, "bulk_modulus_gpa": 30.277, "shear_modulus_gpa": 16.474, "failures": [], "structure_from_the_learned_potential": {"cubic_cell_side_angstrom": 14.167, "positions_angstrom": {"Ge": [[7.272, 0.451, 10.633], [2.377, 5.733, 3.703], [2.335, 11.789, 4.791], [3.953, 1.319, 8.778], [4.854, 0.394, 10.857], [1.456, 1.677, 8.898], [5.291, 3.411, 8.693], [13.791, 7.475, 1.945], [1.645, 9.885, 8.34], [0.512, 10.983, 6.324], [9.016, 3.777, 5.99], [2.996, 1.787, 5.243], [0.361, 13.613, 8.862], [1.792, 5.105, 0.051], [11.546, 8.364, 2.301], [6.356, 6.177, 6.728], [13.957, 14.026, 3.074], [9.453, 1.197, 2.611], [7.15, 10.919, 13.052], [13.683, 11.693, 2.12], [11.261, 7.83, 9.066], [0.951, 2.95, 10.973], [3.667, 5.245, 9.164], [7.427, 13.189, 14.135], [9.441, 5.889, 12.139], [11.45, 13.771, 13.7], [9.432, 10.063, 12.443], [4.549, 12.418, 5.68], [14.009, 1.997, 1.724], [10.247, 11.397, 10.392], [11.974, 10.513, 3.465], [13.067, 12.686, 7.07], [13.259, 2.613, 5.572], [1.725, 9.186, 10.891], [1.247, 2.755, 6.738], [2.898, 9.99, 3.185], [14.051, 5.876, 3.821], [3.805, 9.032, 7.348], [13.151, 3.612, 3.333], [10.795, 3.314, 2.65], [12.785, 0.217, 5.279], [4.726, 10.865, 1.826], [11.531, 13.368, 11.24], [12.378, 1.915, 13.978], [9.968, 8.728, 0.439], [12.712, 2.785, 11.643]], "Sb": [[3.212, 6.89, 1.353], [10.528, 11.621, 7.509], [5.162, 0.728, 6.415], [3.509, 7.938, 4.87], [3.085, 4.697, 11.756], [1.158, 9.647, 1.213], [9.74, 11.446, 4.695], [5.233, 7.383, 8.863], [2.344, 2.697, 1.192], [9.69, 12.944, 1.397], [4.375, 2.133, 12.807], [3.919, 3.586, 3.513], [3.535, 12.309, 11.54], [5.549, 6.335, 12.28], [5.718, 10.551, 10.862], [10.243, 7.322, 4.446], [6.301, 9.095, 0.614], [13.549, 8.59, 12.052], [5.399, 0.283, 1.322], [12.623, 6.686, 6.02], [10.163, 0.083, 4.91], [7.914, 2.81, 9.39]], "Se": [[10.213, 9.052, 7.236], [8.375, 0.693, 12.726], [13.707, 5.933, 0.069], [9.277, 4.942, 3.637], [12.482, 9.797, 9.927], [8.429, 9.661, 2.035], [5.62, 3.904, 6.331], [2.173, 14.057, 3.738], [9.082, 6.488, 0.237], [13.112, 12.057, 14.015], [7.825, 12.425, 9.851], [13.591, 9.365, 4.92], [8.651, 5.863, 7.27], [13.898, 12.856, 11.037], [3.53, 12.308, 0.345], [0.817, 6.92, 10.648], [10.652, 3.488, 0.291]], "Te": [[3.909, 8.771, 12.514], [11.713, 5.164, 11.079], [6.178, 7.326, 4.372], [6.13, 12.452, 3.429], [2.689, 12.295, 8.597], [7.616, 3.998, 12.02], [5.419, 5.261, 0.748], [1.756, 0.987, 12.547], [8.879, 8.064, 10.737], [5.852, 10.629, 6.988], [8.892, 0.224, 7.321], [11.296, 1.409, 9.909], [7.112, 2.226, 2.672], [11.633, 4.039, 7.03], [1.807, 5.251, 7.261]]}}, "structure_relaxed_by_dft": {"cubic_cell_side_angstrom": 14.174, "positions_angstrom": {"Ge": [[7.254, 0.417, 10.641], [2.353, 5.766, 3.765], [2.334, 11.83, 4.769], [3.998, 1.306, 8.73], [4.845, 0.33, 10.816], [1.497, 1.658, 8.901], [5.31, 3.419, 8.715], [13.706, 7.56, 2.048], [1.558, 9.764, 8.338], [0.577, 11.005, 6.311], [9.01, 3.75, 5.916], [2.926, 1.757, 5.187], [0.37, 13.61, 8.917], [1.627, 5.222, 0.035], [11.458, 8.448, 2.44], [6.37, 6.174, 6.709], [13.958, 14.07, 3.032], [9.407, 1.346, 2.54], [7.311, 10.857, 13.128], [13.69, 11.709, 2.119], [11.169, 7.799, 9.01], [0.97, 2.936, 10.959], [3.619, 5.229, 9.183], [7.447, 13.147, 14.165], [9.538, 5.835, 12.164], [11.483, 13.734, 13.621], [9.669, 10.054, 12.588], [4.591, 12.397, 5.593], [14.069, 2.035, 1.713], [10.194, 11.235, 10.267], [11.966, 10.608, 3.523], [13.177, 12.758, 7.027], [13.26, 2.654, 5.526], [1.846, 9.186, 10.932], [1.216, 2.74, 6.726], [2.964, 10.019, 3.208], [14.042, 5.943, 3.87], [3.781, 9.01, 7.372], [13.173, 3.685, 3.29], [10.824, 3.39, 2.609], [12.798, 0.27, 5.251], [4.78, 10.895, 1.823], [11.456, 13.27, 11.157], [12.466, 1.855, 13.944], [9.861, 8.703, 0.611], [12.756, 2.723, 11.592]], "Sb": [[3.136, 6.938, 1.368], [10.663, 11.788, 7.499], [5.127, 0.694, 6.328], [3.531, 7.959, 4.888], [2.994, 4.719, 11.807], [1.163, 9.624, 1.282], [9.748, 11.559, 4.736], [5.223, 7.326, 8.867], [2.365, 2.833, 1.17], [9.754, 13.094, 1.405], [4.44, 2.08, 12.76], [3.863, 3.588, 3.512], [3.561, 12.252, 11.519], [5.575, 6.37, 12.241], [5.808, 10.534, 10.942], [10.205, 7.361, 4.622], [6.294, 9.058, 0.659], [13.58, 8.614, 11.987], [5.324, 0.326, 1.118], [12.641, 6.689, 6.102], [10.16, 0.197, 4.883], [7.905, 2.812, 9.487]], "Se": [[10.215, 9.18, 7.198], [8.397, 0.631, 12.711], [13.526, 6.009, 0.222], [9.298, 5.009, 3.605], [12.526, 9.713, 9.808], [8.301, 9.518, 2.288], [5.654, 3.894, 6.348], [2.181, 14.064, 3.613], [9.184, 6.395, 0.291], [12.963, 11.847, 14.028], [7.802, 12.448, 9.769], [13.562, 9.41, 4.962], [8.654, 5.798, 7.299], [13.86, 12.816, 11.056], [3.53, 12.317, 0.35], [0.894, 6.919, 10.649], [10.624, 3.337, 0.214]], "Te": [[3.93, 8.813, 12.68], [11.9, 5.195, 11.21], [6.193, 7.333, 4.335], [6.174, 12.522, 3.402], [2.642, 12.22, 8.619], [7.594, 4.013, 12.096], [5.361, 5.312, 0.735], [1.788, 0.965, 12.536], [8.919, 8.069, 10.871], [5.824, 10.622, 6.999], [8.824, 0.14, 7.298], [11.327, 1.357, 9.825], [7.026, 2.278, 2.544], [11.646, 4.05, 7.024], [1.818, 5.225, 7.187]]}}, "run_times": ["melt and quench on a learned NEP in LAMMPS, and an anneal on PET-MAD-S 1.6, 6 runs (100 atoms): 1,025 to 1,166 s each on 4 vCPUs (AMD EPYC).", "r²SCAN+rVV10 relaxation in VASP, 6 runs (100 atoms): 340 to 1,235 s each on 16 vCPUs (AMD EPYC, Intel Xeon).", "r²SCAN response to a field in VASP, with no result: 88 s on 16 vCPUs (AMD EPYC).", "r²SCAN+rVV10 elastic constants in VASP, 6 runs (100 atoms): 679 to 1,127 s each on 16 vCPUs (AMD EPYC, Intel Xeon).", "HSE06 levels in VASP, 4 runs (100 atoms): 201 to 261 s each on 16 vCPUs (AMD EPYC, Intel Xeon).", "r²SCAN optical spectrum in VASP, 4 runs (100 atoms): 444 to 620 s each on 16 vCPUs (AMD EPYC, Intel Xeon).", "r²SCAN response to a field in VASP, 3 runs (100 atoms): 1,986 to 3,433 s each on 16 vCPUs (AMD EPYC, Intel Xeon).", "r²SCAN+rVV10 force constants in VASP, 3 runs (100 atoms): 511 to 931 s each on 16 vCPUs (AMD EPYC, Intel Xeon)."]}